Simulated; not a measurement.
{"formula": "La2YGe2", "space_group": "C2/m", "property": "magnetic ground state among collinear orders", "method": {"name": "r²SCAN", "program": "dft", "known_error": "On metals with no moment on V to Ni or in an f shell in our tests, it told rightly whether a magnet has a net moment or is an antiferromagnet in 4 of 7, gave moments to 7 of 18 that have no magnetic order, and made weak magnets' moments several times too large. Its competing phases and elements may have used any of our builds. Put on one zero, their energies agreed within 0.13 meV per atom in nine of ten, but about one magnetic run in fifty ended in another state."}, "notes": ["The moments are spins alone, and a site's is that within a sphere whose radius is about 0.4 of its atom's shortest bond.", "A label such as La1 counts that element's sites, in the structure's order.", "r²SCAN can give a metal moments that are too large, or that the real one lacks, and can choose the wrong order."], "caution": "Some of these results are doubtful; see the notes after them.", "structure": {"cell": {"a": 12.872, "b": 4.457, "c": 11.248, "beta": 118.38}, "sites": [["La", "4i", 0.0196, 0, 0.1875], ["La", "4i", 0.1766, 0, 0.5961], ["Y", "4i", 0.2789, 0, 0.1305], ["Ge", "4i", 0.3838, 0, 0.9428], ["Ge", "4i", 0.4896, 0, 0.6113]], "relaxed_in": "r²SCAN", "starting_structure": "a calculated one from the Alexandria database"}, "values": {"magnetic_order": "antiferromagnetic", "kind_of_order_is_decided_in_this_method": true, "net_moment_μB_per_formula_unit": 0.0, "site_moments_μB": {"La1": [0.08, -0.08], "La2": [0.27, -0.27], "Y": [0.1, -0.1]}, "list_of_orders": [{"order": "the ground state's order (spins opposed in none of the La2–La2 pairs at 4.13 Å and all at 8.64 Å)", "energy_meV_per_magnetic_atom": -3.8}, {"order": "parallel spins", "energy_meV_per_magnetic_atom": 0}, {"order": "spins opposed in half of the La2–La2 pairs at 4.13 Å and all at 8.64 Å (0.2 μB on only half of the La)", "energy_meV_per_magnetic_atom": 7.4}, {"order": "no moments", "energy_meV_per_magnetic_atom": 47}]}, "ground_state": {"method": "r²SCAN", "program": "dft", "energy_above_hull_meV_per_atom": 96}, "notes_on_the_results": {"notes": ["By their coarse meshes of k-points, the list's energies can be several meV off.", "Another structure of this formula, one from Alexandria in space group P4/mbm, lies 57 meV per atom below the crystal.", "Spins are parallel out to 7.54 Å, and opposed in all of the La2–La2 pairs at 8.65 Å and in none at 8.91 Å. The spins form (001) layers 1.9 to 8.0 Å apart, two up and two down.", "This is the lowest state found from 12 collinear starts. The list's distances and energies, per magnetic atom, are from rougher runs with fewer k-points, on the structure relaxed from parallel spins. With the two compared states relaxed and with the full k-points, this state lies 8.0 meV per magnetic atom below parallel spins. The atoms that count as magnetic here are half of the La."]}}